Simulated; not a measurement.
{"formula": "Na2Mg2NiH6", "space_group": "Pnma", "property": "point defect", "of": {"defect": "H vacancy", "site": ["H", "8d", 0.2234, 0.4843, 0.8711]}, "method": {"name": "HSE06 supercell at one k-point, with the atoms held where r²SCAN left them after a search in PBEsol, and corrected for its size", "program": "VASP 6.6.1, with our DFT code for the band gap and the permittivities, and pydefect 0.10.1 for the correction"}, "notes": ["In such a compound of Ni, HSE06's gap may be too wide as well as too narrow, and the levels' depths err with it.", "The remaining notes are on the crystal's structure and ground state.", "The gap in r²SCAN is typically 20 to 30% too narrow, by our tests."], "values": {"host_band_gap_eV": 2.6, "stable_charges": [1, 0, -1], "transition_levels": [{"charges": "+1/0", "above_valence_band_eV": 0.98, "below_conduction_band_eV": 1.62}, {"charges": "0/-1", "above_valence_band_eV": 1.52, "below_conduction_band_eV": 1.08}]}, "structure": {"cell": {"a": 11.311, "b": 8.36, "c": 5.345}, "sites": [["Na", "4c", 0.1063, 0.25, 0.0447], ["Na", "4c", 0.3287, 0.25, 0.5648], ["Mg", "8d", 0.1272, 0.5077, 0.5635], ["Ni", "4c", 0.4998, 0.25, 0.9443], ["H", "4c", 0.132, 0.25, 0.4731], ["H", "4c", 0.4088, 0.25, 0.1653], ["H", "8d", 0.0217, 0.6035, 0.2664], ["H", "8d", 0.2234, 0.4843, 0.8711]], "relaxed_in": "r²SCAN", "starting_structure": "a measured one from the Crystallography Open Database"}, "ground_state": {"method": "r²SCAN", "program": "our DFT code", "energy_above_hull_meV_per_atom": 0, "magnetic_order": "none"}, "notes_on_the_results": {"notes": ["Charges from +3 to −1 were calculated, in a supercell of 88 atoms whose images lie 9.9 Å apart. There, at one mean-value k-point, away from Γ, VASP relaxed 16 defect structures with PBEsol, and then, with r²SCAN, the best at each charge that the defect held. A relaxation stops, often at its first step in the second functional, once it is predicted to gain under 4 meV more in the first or 8 meV in the second, and that gain is counted. One that runs out of steps may have up to 50 meV left. The size correction (after Kumagai and Oba) uses a static permittivity of 8.9 to 15.4 by axis. Of three sites it is on the one that is lowest at a charge of +1, by 0.15 and 0.76 eV in PBEsol. Its other charges were started only there, and on another site its levels may differ. Of the four sites that H has, only three were calculated.", "VASP then ran HSE06 on three of the defect's structures and on the perfect cell, with the atoms held. Those are the states that were stable in r²SCAN or might become so, and the hybrid hasn't tested any other charge. The valence-band top is the perfect cell's highest level, moved by r²SCAN's step from its k-point to the true top, and the gap of 2.6 eV is HSE06's by our DFT code.", "As the Fermi level rises through the gap, the defect's charge goes from +1 to 0, then −1. (+1/0) lies 0.98 eV above the valence-band top and 1.62 eV below the conduction-band bottom. (0/−1) lies 1.52 eV above the valence-band top and 1.08 eV below the conduction-band bottom.", "Counting from the valence-band top, the study from r²SCAN's energies, in the same gap, has (+1/0) at 0.98 eV; (0/−1) at 1.63 eV.", "At a charge of +1, its 2 nearest Mg (at first 1.98 Å away) move about 0.3 Å outwards. At a charge of 0, with one unpaired electron and 69% of the atoms' spin on two Ni and two Mg, its 2 nearest Mg (at first 1.98 Å away) move by under 0.05 Å on average. At a charge of −1, its 2 nearest Mg (at first 1.98 Å away) move about 0.25 Å inwards."], "on_the_method": {"known_error": "This sort of defect wasn't checked systematically, but donors' levels deeper than 0.1 eV were 0.3 eV from measured ones on average, and anion vacancies' 0.5 eV."}}, "run_times": {"this_property": ["Our DFT code, r²SCAN single point (44 atoms, 24 k-points): 22 s on 4 vCPUs (AMD EPYC).", "Our DFT code, HSE06 single point with band energies (44 atoms, 30 k-points, bands at 3 k-points): 2.3 min on 32 vCPUs (AMD EPYC).", "Our DFT code, r²SCAN single point with band energies (44 atoms, 54 k-points, bands at 4 k-points): 10 s on 16 vCPUs (AMD EPYC).", "Our DFT code, r²SCAN DFPT Γ-point phonons, permittivity and Born charges with their ground state (44 atoms, 36 k-points, further k-points of its own for the field's response): 2.5 min on 16 vCPUs (AMD EPYC).", "pydefect, finite-size charge corrections, 17 runs: 2 to 3 s each on 4 vCPUs, summing to 45 s.", "Its runs, timed or not, include those on the perfect crystal, and the semilocal search for the defect's structures."]}}